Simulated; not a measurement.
{"formula": "Fe(SeO4)F", "space_group": "C2/c", "property": "electric field gradients and quadrupole couplings", "method": {"name": "r²SCAN+U (U = 2.5 eV on Fe)", "program": "dft", "known_error": "In our tests on 74 crystals, none a known magnet or with a U, 83 quadrupole couplings lay typically 10% from the measured ones, but small ones can be far off, and in four salts with nearly degenerate d orbitals Fe's Mössbauer splittings were mostly 1.6 to 3 times too large."}, "notes": ["The gradients are for atoms at rest. Vzz is the tensor's principal value of largest size. A coupling is the size of eQVzz/h, for the isotope's tabulated quadrupole moment Q (Stone, IAEA, INDC(NDS)-0833, 2021). A site's number counts its element's sites in the structure's order.", "The gradients are those of the magnetic state, whose order, uneven filling of the orbitals or slight distortion can give a site a gradient or an asymmetry that the structure's symmetry forbids. Where it makes a site's atoms differ, the largest is given. An NQR line leaves out the hyperfine field of that order, which would split it.", "The remaining notes are on the crystal's structure and ground state.", "In our tests on oxides, the gap in r²SCAN with a U missed measured ones by 0.5 eV on average, and was about as often too wide as too narrow.", "r²SCAN+U can choose the wrong magnetic order, or give one to a crystal that really has none."], "caution": "Some of these results are doubtful; see the notes after them.", "structure": {"cell": {"a": 7.587, "b": 7.308, "c": 7.513, "beta": 120.13}, "sites": [["Fe", "4a", 0, 0, 0], ["Se", "4e", 0, 0.3881, 0.25], ["O", "8f", 0.0185, 0.2639, 0.4416], ["O", "8f", 0.1975, 0.4757, 0.8385], ["F", "4e", 0, 0.9303, 0.25]], "relaxed_in": "r²SCAN+U (U = 2.5 eV on Fe)", "starting_structure": "a calculated one, made by putting other elements into a structure from the Materials Project or the Crystallography Open Database and relaxing it with the learned potential PET-OMat"}, "values": {"sites": {"Fe": {"Vzz_1e21_V_per_m2": 2.05, "asymmetry": 0.18}, "Se": {"Vzz_1e21_V_per_m2": -2.79, "asymmetry": 0.82}, "O1": {"Vzz_1e21_V_per_m2": 17.6, "asymmetry": 0.16, "Vzz_axis": "towards a neighbouring Se", "isotope": "17O", "quadrupole_coupling_size_MHz": 10.9, "highest_NQR_line_MHz": 3.25}, "O2": {"Vzz_1e21_V_per_m2": 18.1, "asymmetry": 0.15, "Vzz_axis": "towards a neighbouring Se", "isotope": "17O", "quadrupole_coupling_size_MHz": 11.2, "highest_NQR_line_MHz": 3.35}, "F": {"Vzz_1e21_V_per_m2": 11.8, "asymmetry": 0.2}}}, "ground_state": {"method": "r²SCAN+U", "program": "dft", "energy_above_hull_meV_per_atom": 0, "magnetic_order": "antiferromagnetic"}, "notes_on_the_results": {"notes": ["By Löwdin's projections, O1's p orbital along the axis of Vzz holds 1.39 electrons, and the two across it 1.81 each on average; O2's p orbital along the axis of Vzz holds 1.38 electrons, and the two across it 1.81 each on average. These counts move charge from anions to cations, so they compare only between sites with like neighbours, and to about 0.03 electron. In our tests such counts followed large changes of a gradient, but not always those of about 10%.", "Where the asymmetry is near 1, Vzz's sign and axis say little."]}, "run_times": {"this_property": ["r²SCAN+U single point with electric field gradients (28 atoms, 5×5×5 k-mesh, spin-polarised): 27 s on 16 vCPUs (AMD EPYC).", "r²SCAN+U single point (28 atoms, 5×5×5 k-mesh, spin-polarised): 31 s on 16 vCPUs (AMD EPYC).", "Together these used 15 vCPU-minutes."]}}